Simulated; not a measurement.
{"formula": "CeAg2ZnF8", "space_group": "P-1", "property": "refractive index and optical absorption", "method": {"name": "r²SCAN by independent particles, moved to HSE06's gap, without excitons, local fields, phonons or spin–orbit coupling", "program": "dft", "known_error": "In our tests on 54 crystals with direct gaps over 1.2 eV, it missed the refractive index measured below the gap by 3% on average, while Abbe numbers were about a quarter too high, and absorption near the edge was often only half the measured."}, "notes": ["The onsets share the error of HSE06's gap. In our three tests on gaps that end in an empty f level, HSE06 without spin–orbit coupling lay 0 to 1.1 eV above the measured optical gap.", "Coordinates of k are in the reciprocal axes of the conventional cell.", "The remaining notes are on the crystal's structure and ground state.", "r²SCAN puts Cu's and Ag's filled d levels too high, so such a compound's gap is typically 1 to 2 eV too narrow, and can close."], "caution": "Some of these results are doubtful; see the notes after them.", "values": {"refractive_index_at_long_wavelengths": 1.86, "electronic_permittivity": 3.47, "refractive_index_at_589_nm": 2.22, "refractive_index_at_589_nm_by_polarisation": {"at 42° from b": 2.33, "at 18° from a": 2.05, "at 44° from c": 2.68}, "birefringence_at_long_wavelengths": 0.183, "birefringence_at_589_nm": 0.629, "abbe_number": null, "onset_of_direct_absorption_at_1_per_μm_eV": 1.98, "onset_above_band_gap_eV": 0.09, "onset_of_direct_absorption_at_10_per_μm_eV": 2.05, "direct_absorption_at_589_nm_per_μm": 20, "efficiency_of_an_ideal_solar_cell_0.5_μm_thick_by_direct_absorption_percent": 22.7}, "structure": {"cell": {"a": 3.831, "b": 5.589, "c": 8.043, "alpha": 85.75, "beta": 89.2, "gamma": 88.43}, "sites": [["Ag", "2i", 0.4894, 0.4632, 0.2868], ["Ce", "1a", 0, 0, 0], ["Zn", "1b", 0, 0, 0.5], ["F", "2i", 0.0043, 0.1396, 0.2672], ["F", "2i", 0.0125, 0.3145, 0.824], ["F", "2i", 0.4056, 0.7886, 0.4619], ["F", "2i", 0.4979, 0.2125, 0.0461]], "relaxed_in": "r²SCAN", "starting_structure": "a calculated one from the Alexandria database"}, "ground_state": {"method": "r²SCAN", "program": "dft", "energy_above_hull_meV_per_atom": 70, "magnetic_order": "none"}, "notes_on_the_results": {"notes": ["Every transition is moved up by 1.28 eV, which makes the least direct gap 1.90 eV, as in HSE06. That is also its band gap.", "The transition across r²SCAN's least direct gap, at the zone-boundary point k = (0.5, 0, 0), is forbidden or nearly so: its Kane energy 2|p|²/m is under 0.01 eV. No transition at that point up to 3.0 eV higher has a mean Kane energy of 1 eV.", "Some polarisation reaches 1 per μm at 1.90 eV, and at 2.09 eV all of them do, a spread of 0.19 eV. The first polarisation lies at 46° from b and the last at 43° from c, 88° apart. In between, the strongest absorption falls back to 1.2 per μm, at 1.98 eV.", "Up to 9 eV, the mean ε₂, smoothed by 0.1 eV, has 6 peaks, of which the lowest in energy and the most prominent are 3.2 at 2.4 eV, 2.1 at 3.1 eV, 0.50 at 4.1 eV and 1.5 at 7.5 eV.", "Light of 589 nm lies above the direct gap, so the index there is the real part of a complex one, which we haven't tested and which can change fast with the wavelength. The mean index doesn't rise from 656 nm to 486, where it is 2.26 and 1.72, so it has no Abbe number.", "Sunlight (AM1.5G) offers 17.1 mA/cm² above the band gap of 1.90 eV, of which a film 500 nm thick on a mirror, with no reflection at its front, absorbs 15.5. With only the radiative loss of a perfect absorber with that gap, a film's efficiency would be 22.7%. That is as uncertain as the absorption near the edge.", "The shift exceeds the gap that it corrects, so the strength of the absorption near the edge is uncertain. r²SCAN misplaces the f levels of Ce, so the transitions from or to them are unreliable.", "Spin–orbit coupling, which is left out, narrows the least direct gap by 0.16 eV, and may move the onsets by as much."]}, "run_times": {"this_property": ["HSE06 single point with band energies (12 atoms, 96 k-points, bands at 7 k-points): 5.6 min on 16 vCPUs (Intel Xeon).", "r²SCAN single point with independent-particle optics (12 atoms, 210 k-points, 105-point k-mesh for the optics, 108 bands, k·p interpolation between the k-points): 32 s on 16 vCPUs (Intel Xeon).", "r²SCAN single point with independent-particle optics (12 atoms, 210 k-points, 1 k-point for the optics, 29 empty bands): 32 s on 16 vCPUs (Intel Xeon).", "Together these used 1.8 vCPU-hours."]}}